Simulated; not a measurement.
{"material": "amorphous SiO₂/largely crystalline HfO₂ with an oxide layer of 75% Ge and 25% Gd", "family": "dipole layers between amorphous silica and largely crystalline hafnia", "design": {"dopant": "Gd", "codopant": "Ge", "share": 75}, "added_cations_1e14_per_cm2": {"Gd": 1.81, "Ge": 5.44}, "method": "Learned potentials made this structure. NEP89 quenched the two films, and PET-MAD relaxed them, and then, with every mass set to 25 u, melted the middle of the stack at 5000 K, held it at 3200 K for 4.5 ps, cooled it to 1400 K in 9 ps and then to 100 K, and relaxed it. r²SCAN in VASP at 420 eV (PAW, Γ point, dipole correction) then relaxed it for up to 12 steps, towards 0.12 eV/Å. Atoms tagged 0 stayed where the potentials put them, and those tagged 2 moved as one body. A threshold shift is the vacuum step of a blank, which is the same stack with a layer of HfO₂, less this stack's. The learned potential is poor for open 4f shells, so it melted Y in place of Gd, and only the DFT relaxation tells the two apart. There Gd is trivalent, with its 4f electrons held in the core, so their levels are left out of the gap. Our DFT code has no PAW file of Eu, Gd or Yb with 4f in the core, so VASP calculated these cells. The undoped ones are our DFT code's.", "check_against_measurements": "This method missed its check: for six elements, differences between mean shifts were 0.32 V off, where 0.25 was allowed and predicting no change gives 0.44. That supports a large change's direction, and not its size. The other quantities are unchecked. Measured with Gd alone, in other stacks: about −0.35 V from a cap of unknown dose, though +0.11 V without the gate's silicon overlayer (Caraveo-Frescas et al., Applied Physics Letters, 2012). No measured shift was compared for Ge.", "limits": "There is no silicon channel, gate metal or fixed charge, and the layer was put at the interface by hand. The potentials have no explicit long-range electrostatics. PET-MAD's energies favour large dipoles more than r²SCAN's do, so it probably exaggerates differences between layers. The slab's free faces can set its gap. The melt's height is fixed by an assumed volume for each oxide, which the added thickness mostly repeats.", "note": "This is one small glass. Its step scatters from glass to glass by 0.6 to 1.2 V, depending on the layer, so only the mean of many is a prediction. A state's shares are of its weight inside VASP's PAW spheres, and another division would give other shares.", "zero_of_the_shifts": "The blank only adds HfO₂ to HfO₂, which should shift nothing, yet its vacuum step lies 0.26 ± 0.05 V from that of the stack with no layer, for an unknown cause. So the zero of these shifts is unsure by about that much, and those from the blank were mostly more negative than the measured ones. This layer's mean shift is negative from the blank and positive from the stack with no layer, so the calculation doesn't show which way it moves a threshold.", "threshold_shift_of_all_cells_V": {"mean": -0.176, "standard_error": 0.08, "cells": 125, "mean_from_the_stack_with_no_layer": 0.092}, "r2SCAN": {"vacuum_step_hafnia_less_silica_eV": -1.219, "slab_gap_eV": 4.268, "highest_filled_state_shares": {"O": 0.92, "Si": 0.0, "Hf": 0.03, "Ge": 0.01, "Gd": 0.04}, "lowest_empty_state_shares": {"O": 0.3, "Si": 0.01, "Hf": 0.47, "Ge": 0.18, "Gd": 0.04}, "threshold_shift_V": -0.603, "largest_force_left_eV_per_angstrom": 0.057, "dopants": {"Gd": {"effective_coordination_number": 4.51, "oxygen_bond_angstrom": 2.279, "share_of_its_oxygens_on_Si": 0.25, "share_of_its_oxygens_on_Hf": 0.5}, "Ge": {"effective_coordination_number": 4.38, "oxygen_bond_angstrom": 1.797, "share_of_its_oxygens_on_Si": 0.25, "share_of_its_oxygens_on_Hf": 0.67}}, "Si_O_Si_bridges": 44, "oxygens_on_one_Si": 8, "O_O_bonds": 0}, "structure_from_the_learned_potentials": {"cell_angstrom": [10.5, 10.5, 29.0], "elements": "O O Si O O O O O O Si Si Si Si O O Si O Si O O O Si Si O O Si O O Si O O O O Si O Si Si O O Si O O O O O O O O Si O O O Si O O O O Si Si Si Si O Si Si O O O O O Si O O Hf O O Hf O Hf Hf O O O Hf Hf O O Hf O Hf O Hf O O O Hf O Hf O O O O O Hf O O O O O O O O O O O O O O O O Hf O O Hf Hf O O O Hf O O Hf Hf O O O Hf O O Hf Hf O Hf Hf Hf Ge Gd Ge Ge Ge O O O O O O O Ge O O O Ge O O O O Gd O", "tags": "11001001010010001110111011101010100111100110100101100101011000010011101021212121212121112222221211111221222211121111211111121122221122221221212211111111111111111111111", "positions_angstrom": [[0.496, 2.298, 10.528], [4.315, 8.528, 9.811], [0.344, 5.976, 6.149], [9.718, 9.804, 5.338], [9.725, 2.617, 13.078], [4.152, 6.838, 7.836], [7.251, 0.693, 5.222], [3.873, 4.662, 10.045], [0.529, 8.757, 7.456], [8.424, 10.041, 10.598], [0.458, 9.596, 8.828], [3.5, 6.407, 6.409], [4.914, 5.11, 11.227], [6.832, 5.11, 6.699], [0.654, 3.058, 7.881], [5.507, 4.121, 6.568], [7.083, 10.272, 9.708], [9.049, 7.534, 12.245], [8.095, 5.616, 9.102], [6.113, 8.684, 7.842], [2.785, 2.377, 9.055], [4.181, 3.213, 9.327], [7.974, 5.033, 10.602], [4.323, 5.068, 5.952], [0.107, 7.54, 11.74], [1.273, 8.636, 11.486], [9.898, 1.698, 16.318], [5.189, 3.599, 8.076], [1.168, 2.08, 9.044], [5.562, 2.706, 5.696], [8.793, 3.655, 10.82], [8.28, 10.356, 7.425], [5.206, 9.271, 12.014], [6.818, 10.139, 8.108], [4.544, 0.043, 5.306], [0.953, 10.007, 14.022], [3.274, 1.373, 14.075], [6.413, 4.777, 10.757], [9.552, 9.436, 9.62], [5.759, 1.071, 5.859], [3.595, 9.379, 7.456], [4.816, 6.655, 11.603], [3.537, 1.864, 12.594], [9.48, 6.137, 7.079], [3.806, 1.854, 17.705], [8.721, 3.647, 7.429], [3.735, 7.748, 5.447], [1.505, 9.063, 9.937], [0.486, 8.895, 5.822], [4.984, 2.344, 10.456], [8.433, 6.164, 11.663], [1.92, 6.02, 6.627], [4.563, 8.34, 8.26], [8.816, 0.961, 11.317], [1.916, 9.595, 5.377], [6.223, 1.92, 12.835], [0.292, 7.362, 5.253], [4.254, 8.135, 11.356], [9.63, 2.405, 11.458], [8.717, 0.44, 5.954], [3.476, 9.358, 5.828], [0.119, 4.393, 5.67], [10.071, 3.192, 6.664], [4.96, 2.53, 12.083], [9.642, 1.796, 5.952], [0.574, 0.648, 8.452], [2.739, 8.138, 11.93], [0.807, 9.9, 12.411], [6.962, 9.865, 14.345], [8.234, 5.179, 7.566], [8.263, 8.874, 11.735], [5.866, 0.78, 7.455], [6.679, 5.827, 22.252], [10.119, 5.797, 20.12], [4.93, 6.94, 21.96], [10.285, 6.881, 18.195], [6.678, 4.454, 23.724], [4.95, 4.605, 19.446], [1.432, 3.163, 23.352], [6.585, 0.243, 20.206], [3.181, 4.454, 23.722], [6.432, 1.446, 16.213], [8.431, 8.413, 23.347], [4.668, 1.496, 19.551], [1.433, 9.668, 21.765], [8.701, 0.214, 17.925], [8.596, 4.568, 19.719], [7.047, 8.269, 19.051], [3.179, 5.827, 22.249], [3.18, 9.704, 23.723], [10.18, 0.58, 22.247], [10.18, 4.456, 23.724], [3.18, 2.013, 23.778], [6.68, 7.263, 23.776], [1.442, 9.506, 19.474], [1.432, 4.418, 21.768], [2.955, 6.703, 18.123], [8.37, 6.117, 18.34], [9.536, 8.476, 16.705], [3.505, 3.105, 20.024], [6.707, 5.411, 20.182], [8.428, 4.418, 21.769], [8.431, 3.163, 23.351], [3.208, 8.33, 19.602], [10.18, 2.015, 23.776], [3.179, 7.263, 23.774], [4.93, 1.692, 21.961], [10.18, 7.266, 23.775], [7.109, 7.275, 16.19], [3.555, 4.507, 17.795], [1.466, 2.744, 18.13], [8.429, 9.668, 21.764], [10.002, 10.162, 14.762], [10.192, 0.472, 20.096], [0.811, 0.054, 17.76], [5.068, 6.978, 18.537], [8.43, 6.943, 21.96], [6.175, 4.975, 17.535], [6.025, 2.902, 19.04], [7.006, 3.218, 16.976], [10.04, 8.464, 19.551], [8.608, 3.224, 18.139], [10.181, 1.836, 18.472], [6.68, 0.577, 22.251], [10.292, 3.249, 19.953], [3.181, 5.652, 20.089], [10.18, 9.706, 23.717], [1.431, 8.413, 23.348], [4.93, 9.665, 21.766], [1.432, 1.695, 21.961], [8.408, 9.685, 19.628], [1.696, 4.102, 19.686], [4.931, 4.416, 21.766], [6.681, 2.013, 23.777], [6.681, 9.704, 23.722], [4.931, 8.411, 23.35], [9.807, 5.941, 16.102], [8.43, 1.694, 21.96], [3.18, 0.578, 22.252], [4.668, 0.528, 16.477], [1.43, 6.943, 21.959], [5.127, 8.877, 19.696], [10.179, 5.828, 22.252], [4.931, 3.162, 23.349], [6.749, 6.701, 17.841], [10.145, 3.692, 15.14], [2.763, 3.178, 16.862], [9.93, 10.317, 16.581], [5.477, 9.354, 13.72], [1.715, 8.693, 14.575], [3.02, 6.648, 16.144], [1.251, 5.51, 18.25], [7.932, 3.46, 15.278], [5.091, 10.297, 18.345], [3.065, 0.363, 20.146], [4.704, 4.108, 12.474], [3.214, 8.145, 15.339], [1.767, 0.878, 14.322], [3.639, 9.312, 16.547], [3.727, 2.22, 15.395], [8.781, 7.269, 15.579], [8.926, 7.471, 13.862], [4.61, 7.938, 14.282], [1.659, 3.759, 15.677], [1.435, 8.039, 17.991], [7.768, 1.427, 14.155], [4.319, 0.118, 14.366]]}, "structure_after_r2SCAN": {"cell_angstrom": [10.5, 10.5, 29.0], "elements": "O O Si O O O O O O Si Si Si Si O O Si O Si O O O Si Si O O Si O O Si O O O O Si O Si Si O O Si O O O O O O O O Si O O O Si O O O O Si Si Si Si O Si Si O O O O O Si O O Hf O O Hf O Hf Hf O O O Hf Hf O O Hf O Hf O Hf O O O Hf O Hf O O O O O Hf O O O O O O O O O O O O O O O O Hf O O Hf Hf O O O Hf O O Hf Hf O O O Hf O O Hf Hf O Hf Hf Hf Ge Gd Ge Ge Ge O O O O O O O Ge O O O Ge O O O O Gd O", "tags": "11001001010010001110111011101010100111100110100101100101011000010011101021212121212121112222221211111221222211121111211111121122221122221221212211111111111111111111111", "positions_angstrom": [[0.541, 2.294, 10.513], [4.328, 8.523, 9.808], [0.344, 5.976, 6.149], [9.718, 9.804, 5.338], [9.797, 2.558, 13.044], [4.152, 6.838, 7.836], [7.251, 0.693, 5.222], [3.892, 4.617, 10.062], [0.529, 8.757, 7.456], [8.434, 10.024, 10.586], [0.458, 9.596, 8.828], [3.5, 6.407, 6.409], [4.947, 5.057, 11.235], [6.832, 5.11, 6.699], [0.654, 3.058, 7.881], [5.507, 4.121, 6.568], [7.086, 10.259, 9.709], [9.082, 7.515, 12.228], [8.093, 5.602, 9.1], [6.113, 8.684, 7.842], [2.809, 2.351, 9.026], [4.2, 3.181, 9.324], [7.997, 5.008, 10.596], [4.323, 5.068, 5.952], [0.139, 7.519, 11.723], [1.318, 8.604, 11.462], [10.005, 1.599, 16.295], [5.189, 3.599, 8.076], [1.192, 2.072, 9.025], [5.562, 2.706, 5.696], [8.85, 3.651, 10.814], [8.28, 10.356, 7.425], [5.263, 9.213, 12.003], [6.818, 10.139, 8.108], [4.544, 0.043, 5.306], [1.028, 9.941, 14.008], [3.354, 1.281, 14.067], [6.447, 4.708, 10.776], [9.55, 9.408, 9.601], [5.759, 1.071, 5.859], [3.595, 9.379, 7.456], [4.863, 6.609, 11.569], [3.584, 1.786, 12.582], [9.48, 6.137, 7.079], [3.867, 1.686, 17.657], [8.721, 3.647, 7.429], [3.735, 7.748, 5.447], [1.517, 9.051, 9.917], [0.486, 8.895, 5.822], [5.01, 2.306, 10.441], [8.45, 6.164, 11.626], [1.92, 6.02, 6.627], [4.563, 8.34, 8.26], [8.85, 0.949, 11.272], [1.916, 9.595, 5.377], [6.263, 1.853, 12.817], [0.292, 7.362, 5.253], [4.296, 8.09, 11.343], [9.674, 2.381, 11.428], [8.717, 0.44, 5.954], [3.476, 9.358, 5.828], [0.119, 4.393, 5.67], [10.071, 3.192, 6.664], [4.997, 2.468, 12.073], [9.642, 1.796, 5.952], [0.574, 0.648, 8.452], [2.774, 8.079, 11.899], [0.885, 9.872, 12.395], [6.993, 9.758, 14.404], [8.234, 5.179, 7.566], [8.302, 8.872, 11.743], [5.866, 0.78, 7.455], [6.806, 5.627, 22.185], [10.302, 5.602, 20.062], [5.058, 6.741, 21.894], [10.431, 6.748, 18.113], [6.805, 4.254, 23.657], [5.063, 4.47, 19.392], [1.559, 2.964, 23.285], [6.723, 0.062, 20.154], [3.308, 4.255, 23.656], [6.522, 1.359, 16.181], [8.558, 8.214, 23.281], [4.737, 1.38, 19.486], [1.56, 9.469, 21.698], [8.803, 0.095, 17.89], [8.729, 4.429, 19.667], [7.164, 8.139, 19.016], [3.306, 5.627, 22.182], [3.307, 9.504, 23.657], [10.308, 0.381, 22.181], [10.307, 4.257, 23.658], [3.308, 1.814, 23.712], [6.808, 7.064, 23.71], [1.554, 9.354, 19.405], [1.559, 4.218, 21.701], [3.089, 6.588, 18.065], [8.526, 6.011, 18.341], [9.66, 8.38, 16.659], [3.589, 2.975, 19.941], [6.835, 5.252, 20.132], [8.556, 4.219, 21.702], [8.558, 2.963, 23.285], [3.326, 8.2, 19.528], [10.308, 1.816, 23.709], [3.307, 7.063, 23.708], [5.058, 1.492, 21.894], [10.308, 7.067, 23.709], [7.213, 7.169, 16.193], [3.737, 4.394, 17.713], [1.556, 2.66, 18.066], [8.556, 9.468, 21.697], [10.065, 10.077, 14.719], [10.304, 0.314, 20.044], [0.926, -0.068, 17.719], [5.181, 6.858, 18.51], [8.557, 6.743, 21.893], [6.339, 4.861, 17.538], [6.101, 2.759, 18.978], [7.106, 3.107, 16.956], [10.156, 8.317, 19.465], [8.706, 3.09, 18.115], [10.297, 1.715, 18.428], [6.807, 0.378, 22.184], [10.399, 3.089, 19.908], [3.296, 5.501, 20.032], [10.307, 9.507, 23.651], [1.559, 8.214, 23.281], [5.057, 9.465, 21.7], [1.559, 1.495, 21.894], [8.538, 9.543, 19.578], [1.774, 3.99, 19.628], [5.058, 4.216, 21.699], [6.808, 1.814, 23.71], [6.808, 9.505, 23.656], [5.058, 8.211, 23.283], [9.916, 5.863, 16.061], [8.557, 1.495, 21.893], [3.307, 0.378, 22.185], [4.786, 0.401, 16.432], [1.557, 6.744, 21.892], [5.237, 8.763, 19.627], [10.306, 5.629, 22.185], [5.058, 2.963, 23.283], [6.887, 6.591, 17.857], [10.276, 3.614, 15.077], [2.897, 3.072, 16.814], [10.028, 10.222, 16.545], [5.539, 9.234, 13.714], [1.782, 8.62, 14.559], [3.1, 6.522, 16.093], [1.398, 5.393, 18.184], [8.031, 3.363, 15.276], [5.203, 10.189, 18.288], [3.192, 0.196, 20.097], [4.729, 4.044, 12.476], [3.286, 8.022, 15.29], [1.843, 0.805, 14.334], [3.793, 9.155, 16.506], [3.866, 2.12, 15.366], [8.864, 7.189, 15.554], [8.961, 7.406, 13.839], [4.658, 7.8, 14.2], [1.806, 3.657, 15.614], [1.562, 7.914, 17.93], [7.841, 1.338, 14.143], [4.37, 0.003, 14.337]]}, "run_times": ["melt and quench of 2 cells with the learned potential PET-MAD, 64 runs (167 atoms): 2,115 to 6,260 s each on 4 vCPUs (AMD EPYC, Intel Xeon).", "r²SCAN relaxation in VASP, 127 runs (167 atoms): 898 to 16,058 s each on 16 vCPUs (AMD EPYC, Intel Xeon).", "HSE06 single point in VASP, 4 runs (167 atoms): 1,691 to 2,529 s each on 16 vCPUs (AMD EPYC).", "r²SCAN relaxation in VASP, with no result as it passed its time limit: 24,004 s on 16 vCPUs (AMD EPYC)."]}